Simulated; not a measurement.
{"formula": "KNa2CrO4", "space_group": "I222", "property": "electric field gradients and quadrupole couplings", "method": {"name": "r²SCAN+U (U = 1 eV on Cr)", "program": "dft", "known_error": "In our tests on 74 crystals, none a known magnet or with a U, 83 quadrupole couplings lay typically 10% from the measured ones, but small ones can be far off, and in four salts with nearly degenerate d orbitals Fe's Mössbauer splittings were mostly 1.6 to 3 times too large."}, "notes": ["The gradients are for atoms at rest. Vzz is the tensor's principal value of largest size. A coupling is the size of eQVzz/h, for the isotope's tabulated quadrupole moment Q (Stone, IAEA, INDC(NDS)-0833, 2021).", "The gradients are those of the magnetic state, whose order, uneven filling of the orbitals or slight distortion can give a site a gradient or an asymmetry that the structure's symmetry forbids. Where it makes a site's atoms differ, the largest is given. An NQR line leaves out the hyperfine field of that order, which would split it.", "The remaining notes are on the crystal's structure and ground state.", "r²SCAN+U can choose the wrong magnetic order, or give one to a crystal that really has none.", "With a U, an order of the d orbitals can distort a crystal far more than it really does."], "caution": "Some of these results are doubtful; see the notes after them.", "values": {"sites": {"K": {"Vzz_1e21_V_per_m2": -0.36, "asymmetry": 0.51, "isotope": "39K", "quadrupole_coupling_size_MHz": 0.528, "highest_NQR_line_MHz": 0.275}, "Na": {"Vzz_1e21_V_per_m2": 1.99, "asymmetry": 0.09, "Vzz_axis": "along c", "isotope": "23Na", "quadrupole_coupling_size_MHz": 5.01, "highest_NQR_line_MHz": 2.51}, "Cr": {"Vzz_1e21_V_per_m2": 9.94, "asymmetry": 0.17, "isotope": "53Cr", "quadrupole_coupling_size_MHz": 36.0, "highest_NQR_line_MHz": 18.1}, "O": {"Vzz_1e21_V_per_m2": -4.25, "asymmetry": 0.9, "isotope": "17O", "quadrupole_coupling_size_MHz": 2.63, "highest_NQR_line_MHz": 0.706}}}, "structure": {"cell": {"a": 5.728, "b": 5.742, "c": 7.183}, "sites": [["K", "2a", 0, 0, 0], ["Na", "4j", 0, 0.5, 0.2462], ["Cr", "2c", 0, 0, 0.5], ["O", "8k", 0.1726, 0.1768, 0.368]], "relaxed_in": "r²SCAN+U (U = 1 eV on Cr)", "starting_structure": "a calculated one from the Alexandria database"}, "ground_state": {"method": "r²SCAN+U", "program": "dft", "energy_above_hull_meV_per_atom": 2, "magnetic_order": "antiferromagnetic"}, "notes_on_the_results": {"notes": ["Where the asymmetry is near 1, Vzz's sign and axis say little.", "The remaining notes are on the crystal's structure and ground state.", "The crystal's structure is within 0.1 Å of space group I-42m.", "The crystal's relaxation began in space group I-42m with 8 atoms in the primitive cell, and didn't keep that symmetry.", "The electrons with a U may settle in several states, and this is the lowest that a search found in this cell.", "In our tests on oxides of tetravalent or pentavalent Cr, so narrow a gap in r²SCAN with a U was typically a quarter of HSE06's. So it may be several times too narrow, though the only one that we could set against measurement was too wide."]}, "run_times": {"this_property": ["r²SCAN+U single point with electric field gradients (16 atoms, 192 k-points, spin-polarised): 71 s on 16 vCPUs (Intel Xeon)."]}}